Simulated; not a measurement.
{"formula": "Y2ZnSn", "space_group": "P2_1/m", "property": "relaxed structure and formation energy", "method": {"name": "r²SCAN", "program": "dft", "known_error": "On alloys and other crystals with few anions or none in our tests, it missed measured formation enthalpies by 0.05 eV per atom and volumes by 1.5% on average. Its competing phases and elements may have used any of our builds. Put on one zero, their energies agreed within 0.13 meV per atom in nine of ten, but about one magnetic run in fifty ended in another state."}, "notes": ["A learned potential took the relaxation's first steps, and DFT finished it. No distortion of lower symmetry was looked for, except any that an order of spins or orbitals brings, so the crystal may be unstable against one.", "The values with spin–orbit coupling rest on a further run, with no atom moved and the spins started along c. All the others leave it out.", "The hull is built from a list of measured and predicted phases of these elements, in the same method. Most of those were relaxed by a learned potential and then loosely by DFT, which in a few left the potential's cell as it was.", "In our tests the cohesive energies of 22 transition metals missed by 0.4 eV per atom on average, and a compound carries its elements' errors in proportion.", "The states at the Fermi level are averaged over about 0.1 eV.", "A label such as Y1 counts that element's sites, in the structure's order.", "The formation energy is relative to hcp Y (ferromagnetic in r²SCAN, unlike the real metal; the moments lower that metal by about 40 meV per Y atom), hcp Zn and grey Sn.", "r²SCAN puts grey tin, the reference for Sn, about 0.1 eV per atom too far below white tin, the metal (against the real difference in Mehl et al., arXiv:2010.07168). So a metal's formation energy can be about 0.1 eV too high for each Sn atom, as our fit to measured intermetallics also finds, with a wide scatter. That changes its energy above the hull only where elemental Sn is a competing phase."], "caution": "Some of these results are doubtful; see the notes after them.", "values": {"formation_energy_eV_per_atom": -0.652, "energy_above_hull_meV_per_atom": 66, "cohesive_energy_eV_per_atom": 3.89, "band_gap_eV": 0.0, "states_at_fermi_level_per_eV_per_atom": 0.67, "unenhanced_sommerfeld_coefficient_mJ_per_K2_per_mol_of_atoms": 1.59, "density_g_per_cm3": 5.83, "volume_Å3_per_atom": 25.78, "magnetic_order": "ferromagnetic", "kind_of_order_is_decided_in_this_method": false, "net_moment_μB_per_formula_unit": 0.62, "formation_energy_with_spin_orbit_eV_per_atom": -0.653, "band_gap_with_spin_orbit_eV": 0.0, "states_at_fermi_level_with_spin_orbit_per_eV_per_atom": 0.67, "dimensions_of_bonding": 3, "is_polar": false, "nearest_neighbours_Å": {"Zn–Sn": 2.75, "Y–Zn": 3.07}, "neighbours": {"Y1": "3 Zn (2 at 3.07 and 1 at 3.29 Å), 4 Sn (2 at 3.16, 1 at 3.17 and 1 at 3.23 Å) and 4 Y (2 at 3.76 and 2 at 3.88 Å)", "Y2": "4 Zn (2 at 3.08, 1 at 3.10 and 1 at 3.36 Å), 3 Sn (2 at 3.17 and 1 at 3.25 Å) and 6 Y (2 at 3.77 and 4 at 3.88 Å)", "Zn": "2 Sn at 2.75 Å (101° apart) and 7 Y at 3.07 to 3.36 Å", "Sn": "2 Zn at 2.75 Å (101° apart) and 7 Y at 3.16 to 3.25 Å"}, "lowest_mixture_of_other_formulas": [{"formula": "YZn2", "space_group": "Imma", "share_of_atoms": 0.375, "formation_energy_eV_per_atom": -0.453, "structure_is_by_analogy": true}, {"formula": "Y5Sn3", "space_group": "P6_3/mcm", "share_of_atoms": 0.333, "formation_energy_eV_per_atom": -0.866, "structure_is_from": "the Materials Project"}, {"formula": "Y4Sn3", "space_group": "I-43d", "share_of_atoms": 0.292, "formation_energy_eV_per_atom": -0.887, "structure_is_by_analogy": true}], "energy_above_that_mixture_meV_per_atom": 66}, "structure": {"cell": {"a": 6.01, "b": 4.24, "c": 8.574, "beta": 109.29}, "sites": [["Y", "2e", 0.2003, 0.25, 0.4233], ["Y", "2e", 0.7253, 0.25, 0.9356], ["Zn", "2e", 0.1333, 0.25, 0.7892], ["Sn", "2e", 0.6316, 0.25, 0.2876]], "relaxed_in": "r²SCAN", "before_relaxation": {"source": "a calculated one from the Alexandria database", "space_group": "P2_1/m", "cell": {"a": 6.048, "b": 4.293, "c": 8.525, "beta": 110.23}, "sites": [["Y", "2e", 0.2027, 0.25, 0.4226], ["Y", "2e", 0.7265, 0.25, 0.9346], ["Zn", "2e", 0.1322, 0.25, 0.7923], ["Sn", "2e", 0.6296, 0.25, 0.2883]]}}, "notes_on_the_results": {"notes": ["Another structure of this formula, one built by analogy with a form of Pm₂ZnSn, in space group Fm-3m, lies 101 meV per atom above the crystal.", "The magnetic order is undecided, since a rougher run with opposed spins, which are slight within the atomic spheres, ended near or below parallel spins and wasn't followed up. DFT often gives a metal weak moments that the real one lacks, so this one's may not be real."]}, "run_times": {"relaxation_and_ground_state": ["The learned potential PET-MAD, first guess at the structure, which DFT may not use (8 atoms): 8 s on 4 vCPUs (AMD EPYC).", "r²SCAN single point, 2 runs (8 atoms): 14 s (240 k-points, light settings) and 19 s (50 k-points, spin-polarised) on 4 vCPUs (AMD EPYC).", "r²SCAN single point, 11 runs: from 9 s (8 atoms, 420 k-points) to 26 s (16 atoms, 120 k-points, spin-polarised, light settings) on 16 vCPUs (AMD EPYC), summing to 3.1 min.", "r²SCAN relaxation, 2 runs (8 atoms, 200 k-points): 14 s (5 steps) and 31 s (spin-polarised, 6 steps) on 16 vCPUs (AMD EPYC).", "r²SCAN single point with band energies (8 atoms, 420 k-points, bands at 306 k-points, spin-polarised): 40 s on 16 vCPUs (AMD EPYC).", "r²SCAN single point with density of states (8 atoms, 96 k-points, 768-point k-mesh for the density of states, spin-polarised): 24 s on 16 vCPUs (AMD EPYC).", "r²SCAN+SOC single point with density of states (8 atoms, 96 k-points, 768-point k-mesh for the density of states): 57 s on 16 vCPUs (AMD EPYC).", "Together these used 97 vCPU-minutes."]}}